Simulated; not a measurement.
{"material": "amorphous SiO₂/largely crystalline HfO₂ with an oxide layer of 75% Ga and 25% Be", "family": "dipole layers between amorphous silica and largely crystalline hafnia", "design": {"dopant": "Be", "codopant": "Ga", "share": 75}, "added_cations_1e14_per_cm2": {"Be": 1.81, "Ga": 5.44}, "method": "Learned potentials made this structure. NEP89 quenched the two films, and PET-MAD relaxed them, and then, with every mass set to 25 u, melted the middle of the stack at 5000 K, held it at 3200 K for 4.5 ps, cooled it to 1400 K in 9 ps and then to 100 K, and relaxed it. r²SCAN at 500 eV (PAW, Γ point, dipole correction) then relaxed it for up to 12 steps, towards 0.12 eV/Å. Atoms tagged 0 stayed where the potentials put them, and those tagged 2 moved as one body. The undoped stacks' and crystalline oxides' values were calculated beforehand in the DFT code, with the same PAW files. A threshold shift is the vacuum step of a blank, which is the same stack with a layer of HfO₂, less this stack's.", "check_against_measurements": "This method missed its check: for six elements, differences between mean shifts were 0.32 V off, where 0.25 was allowed and predicting no change gives 0.44. That supports a large change's direction, and not its size. The other quantities are unchecked. No measured shift was compared for Be. No measured shift was compared for Ga.", "limits": "There is no silicon channel, gate metal or fixed charge, and the layer was put at the interface by hand. The potentials have no explicit long-range electrostatics. PET-MAD's energies favour large dipoles more than r²SCAN's do, so it probably exaggerates differences between layers. The slab's free faces can set its gap. The melt's height is fixed by an assumed volume for each oxide, which the added thickness mostly repeats.", "note": "This is one small glass. Its step scatters from glass to glass by 0.6 to 1.2 V, depending on the layer, so only the mean of many is a prediction. A state's shares are as the DFT code divides it among the atoms, and another division would give other shares.", "zero_of_the_shifts": "The blank only adds HfO₂ to HfO₂, which should shift nothing, yet its vacuum step lies 0.26 ± 0.05 V from that of the stack with no layer, for an unknown cause. So the zero of these shifts is unsure by about that much, and those from the blank were mostly more negative than the measured ones.", "threshold_shift_of_all_cells_V": {"mean": 0.163, "standard_error": 0.08, "cells": 128, "mean_from_the_stack_with_no_layer": 0.428}, "r2SCAN": {"vacuum_step_hafnia_less_silica_eV": 0.075, "slab_gap_eV": 3.386, "highest_filled_state_shares": {"O": 0.96, "Si": 0.0, "Hf": 0.04, "Ga": 0.0, "Be": 0.0}, "lowest_empty_state_shares": {"O": 0.53, "Si": 0.05, "Hf": 0.28, "Ga": 0.14, "Be": 0.01}, "threshold_shift_V": -1.463, "largest_force_left_eV_per_angstrom": 0.092, "dopants": {"Be": {"effective_coordination_number": 3.42, "oxygen_bond_angstrom": 1.575, "share_of_its_oxygens_on_Si": 0.57, "share_of_its_oxygens_on_Hf": 0.43}, "Ga": {"effective_coordination_number": 3.92, "oxygen_bond_angstrom": 1.858, "share_of_its_oxygens_on_Si": 0.36, "share_of_its_oxygens_on_Hf": 0.73}}, "Si_O_Si_bridges": 41, "oxygens_on_one_Si": 14, "O_O_bonds": 0}, "structure_from_the_learned_potentials": {"cell_angstrom": [10.5, 10.5, 28.0], "elements": "O O O Si O O Si Si O O O O O O Si O O Si Si O O O Si O O Si Si Si Si O O O Si Si O O O O O O O O O Si O Si O O O O O O Si Si Si O Si O Si O Si O O Si O Si Si O O O O O O O Hf O O O Hf O O O Hf O O O O Hf Hf Hf O Hf Hf Hf O Hf Hf O Hf O Hf Hf O O O Hf Hf O O O O O Hf O O O Hf O O O Hf Hf O Hf O Hf Hf O O O O O O O O O Hf O O O O O O O Ga O O O Ga Ga Ga Ga Ga O O Be O O O O Be O O", "tags": "0010101110110011100001100000111101010111100011001100110001111111000011002121222112111212221121211121112122122111121222122221211111122211222212121111111111111111111", "positions_angstrom": [[1.993, 1.491, 8.763], [4.124, 2.274, 7.366], [9.893, 9.134, 12.042], [9.264, 4.665, 5.842], [8.826, 8.666, 9.694], [5.684, 2.677, 5.335], [4.853, 9.99, 9.412], [0.909, 5.735, 11.246], [8.105, 0.424, 10.373], [8.797, 4.752, 7.397], [7.156, 6.755, 10.84], [1.083, 5.78, 9.627], [2.145, 7.383, 7.826], [10.11, 0.345, 8.519], [5.074, 4.555, 9.965], [4.757, 6.16, 9.812], [3.783, 3.647, 9.448], [0.971, 0.713, 7.756], [4.201, 2.12, 5.76], [4.209, 0.537, 5.398], [8.827, 8.846, 5.852], [7.094, 2.435, 11.448], [8.729, 10.161, 9.078], [0.707, 1.694, 6.473], [6.186, 9.282, 5.831], [2.077, 8.446, 6.594], [9.853, 7.606, 6.162], [4.667, 9.713, 6.219], [6.689, 0.984, 10.914], [5.718, 0.424, 12.158], [8.963, 2.777, 14.176], [6.481, 4.355, 9.087], [0.854, 7.152, 8.791], [9.987, 1.891, 13.343], [7.365, 2.613, 7.466], [6.352, 3.744, 14.548], [4.688, 10.034, 7.808], [3.705, 10.126, 10.612], [8.206, 4.557, 11.982], [0.795, 8.267, 9.975], [3.393, 1.939, 11.809], [10.065, 7.369, 7.788], [2.804, 2.816, 5.188], [7.881, 3.848, 8.383], [5.695, 0.876, 9.664], [9.134, 9.489, 13.438], [1.689, 9.894, 7.198], [1.978, 3.761, 7.464], [9.688, 2.212, 11.776], [5.013, 7.468, 12.155], [3.549, 8.567, 5.918], [7.71, 10.076, 7.855], [4.003, 0.492, 11.978], [8.528, 3.153, 11.192], [2.926, 2.761, 8.333], [8.186, 3.61, 5.169], [1.425, 3.113, 6.079], [5.644, 8.645, 9.824], [5.274, 6.94, 13.681], [9.593, 8.248, 14.366], [5.646, 7.243, 10.657], [6.449, 1.069, 15.441], [7.545, 9.541, 13.374], [9.894, 8.189, 10.776], [9.304, 6.249, 5.425], [7.235, 2.443, 5.843], [7.643, 9.903, 6.244], [7.726, 0.898, 5.553], [8.851, 3.444, 9.634], [1.246, 4.262, 11.716], [0.268, 4.088, 5.509], [0.856, 7.983, 5.61], [8.29, 4.803, 22.779], [5.124, 8.196, 14.668], [1.746, 3.05, 22.403], [1.693, 5.632, 15.235], [8.288, 1.303, 22.774], [0.275, 10.051, 21.017], [9.661, 8.3, 21.304], [8.886, 1.534, 16.956], [6.862, 6.358, 13.724], [0.273, 3.052, 21.015], [5.857, 10.046, 14.31], [4.476, 10.094, 16.188], [4.064, 2.985, 16.856], [2.998, 10.058, 20.819], [3.834, 10.369, 13.503], [1.747, 10.051, 22.405], [1.747, 6.549, 22.398], [6.998, 6.55, 22.406], [4.275, 1.471, 19.04], [8.424, 3.032, 18.592], [4.413, 8.303, 21.301], [8.451, 10.135, 18.574], [3.041, 8.303, 22.771], [5.267, 1.188, 17.356], [5.711, 7.956, 17.28], [4.536, 8.062, 18.996], [6.994, 3.05, 22.403], [1.062, 2.104, 13.508], [3.049, 3.122, 18.662], [0.875, 7.099, 14.18], [0.598, 1.302, 22.831], [1.352, 2.084, 18.496], [3.041, 4.8, 22.769], [9.661, 1.301, 21.303], [0.143, 4.905, 16.471], [5.85, 8.304, 22.831], [5.523, 3.05, 21.013], [10.16, 9.825, 17.353], [9.322, 1.314, 19.256], [1.814, 7.811, 18.265], [0.42, 1.244, 17.054], [2.999, 6.552, 20.815], [4.355, 5.71, 14.138], [5.525, 6.552, 21.016], [4.408, 1.3, 21.303], [0.6, 4.804, 22.829], [9.248, 8.299, 19.177], [8.249, 10.051, 20.82], [6.996, 10.051, 22.403], [9.659, 4.801, 21.304], [8.291, 8.301, 22.777], [3.523, 4.766, 15.754], [0.6, 8.298, 22.829], [3.239, 6.561, 18.649], [7.653, 2.756, 15.629], [2.097, 4.824, 17.566], [6.562, 10.092, 17.997], [2.943, 3.329, 14.411], [4.108, 4.772, 19.247], [8.247, 6.551, 20.821], [0.275, 6.55, 21.009], [5.849, 4.801, 22.828], [1.91, 0.885, 15.709], [9.302, 4.787, 19.195], [4.412, 4.801, 21.299], [5.847, 1.3, 22.829], [2.994, 3.046, 20.816], [3.04, 1.302, 22.779], [6.686, 2.623, 17.752], [8.245, 3.054, 20.819], [0.653, 2.999, 15.966], [5.527, 10.052, 21.01], [8.232, 7.013, 15.028], [8.74, 4.088, 16.808], [9.754, 6.542, 11.212], [6.881, 6.733, 18.174], [6.461, 4.521, 12.955], [2.369, 3.161, 12.655], [2.91, 9.962, 15.181], [0.168, 8.153, 17.862], [8.512, 6.465, 18.83], [1.489, 6.78, 12.321], [4.323, 6.439, 16.855], [8.277, 5.969, 11.34], [9.811, 6.627, 17.328], [1.901, 8.525, 14.923], [5.287, 4.354, 11.568], [9.766, 0.379, 13.892], [1.755, 2.344, 14.964], [7.33, 8.239, 16.001], [9.698, 5.85, 14.829]]}, "structure_after_r2SCAN": {"cell_angstrom": [10.5, 10.5, 28.0], "elements": "O O O Si O O Si Si O O O O O O Si O O Si Si O O O Si O O Si Si Si Si O O O Si Si O O O O O O O O O Si O Si O O O O O O Si Si Si O Si O Si O Si O O Si O Si Si O O O O O O O Hf O O O Hf O O O Hf O O O O Hf Hf Hf O Hf Hf Hf O Hf Hf O Hf O Hf Hf O O O Hf Hf O O O O O Hf O O O Hf O O O Hf Hf O Hf O Hf Hf O O O O O O O O O Hf O O O O O O O Ga O O O Ga Ga Ga Ga Ga O O Be O O O O Be O O", "tags": "0010101110110011100001100000111101010111100011001100110001111111000011002121222112111212221121211121112122122111121222122221211111122211222212121111111111111111111", "positions_angstrom": [[1.993, 1.491, 8.763], [4.124, 2.274, 7.366], [9.96, 9.248, 11.99], [9.264, 4.665, 5.842], [8.847, 8.679, 9.696], [5.684, 2.677, 5.335], [4.876, 10.001, 9.4], [0.904, 5.766, 11.247], [8.086, 0.441, 10.35], [8.797, 4.752, 7.397], [7.185, 6.747, 10.754], [1.047, 5.78, 9.623], [2.145, 7.383, 7.826], [10.11, 0.345, 8.519], [5.076, 4.585, 9.916], [4.777, 6.189, 9.74], [3.776, 3.674, 9.422], [0.971, 0.713, 7.756], [4.201, 2.12, 5.76], [4.209, 0.537, 5.398], [8.827, 8.846, 5.852], [7.096, 2.452, 11.44], [8.728, 10.167, 9.078], [0.707, 1.694, 6.473], [6.186, 9.282, 5.831], [2.077, 8.446, 6.594], [9.853, 7.606, 6.162], [4.667, 9.713, 6.219], [6.678, 1.011, 10.891], [5.701, 0.444, 12.114], [8.977, 2.844, 14.064], [6.476, 4.367, 9.042], [0.854, 7.152, 8.791], [9.993, 1.896, 13.291], [7.365, 2.613, 7.466], [6.32, 3.757, 14.495], [4.688, 10.034, 7.808], [3.708, 10.102, 10.564], [8.221, 4.577, 11.935], [0.822, 8.287, 9.95], [3.374, 1.93, 11.715], [10.065, 7.369, 7.788], [2.804, 2.816, 5.188], [7.881, 3.848, 8.383], [5.685, 0.91, 9.638], [9.143, 9.516, 13.379], [1.689, 9.894, 7.198], [1.978, 3.761, 7.464], [9.692, 2.184, 11.715], [5.042, 7.5, 12.071], [3.549, 8.567, 5.918], [7.71, 10.076, 7.855], [3.984, 0.487, 11.925], [8.539, 3.161, 11.181], [2.926, 2.761, 8.333], [8.186, 3.61, 5.169], [1.425, 3.113, 6.079], [5.702, 8.673, 9.78], [5.303, 6.944, 13.586], [9.62, 8.243, 14.25], [5.687, 7.258, 10.586], [6.506, 1.066, 15.305], [7.555, 9.535, 13.242], [9.937, 8.24, 10.775], [9.304, 6.249, 5.425], [7.235, 2.443, 5.843], [7.643, 9.903, 6.244], [7.726, 0.898, 5.553], [8.848, 3.43, 9.614], [1.183, 4.286, 11.733], [0.268, 4.088, 5.509], [0.856, 7.983, 5.61], [8.359, 4.758, 22.629], [5.144, 8.181, 14.588], [1.814, 3.005, 22.253], [1.742, 5.609, 15.121], [8.356, 1.259, 22.625], [0.343, 10.007, 20.868], [9.729, 8.256, 21.154], [8.924, 1.546, 16.814], [6.891, 6.362, 13.619], [0.341, 3.008, 20.866], [5.874, 10.039, 14.222], [4.528, 10.106, 16.057], [4.123, 2.938, 16.718], [3.066, 10.013, 20.67], [3.816, 10.342, 13.423], [1.815, 10.006, 22.255], [1.815, 6.505, 22.249], [7.066, 6.506, 22.257], [4.337, 1.433, 18.907], [8.482, 3.001, 18.462], [4.481, 8.258, 21.151], [8.504, 10.09, 18.453], [3.109, 8.258, 22.621], [5.33, 1.165, 17.235], [5.783, 7.892, 17.162], [4.611, 8.012, 18.849], [7.062, 3.006, 22.254], [1.08, 2.04, 13.419], [3.114, 3.085, 18.532], [0.921, 7.097, 14.121], [0.666, 1.257, 22.681], [1.386, 2.109, 18.361], [3.109, 4.756, 22.619], [9.729, 1.256, 21.154], [0.194, 4.875, 16.357], [5.918, 8.26, 22.682], [5.591, 3.005, 20.863], [10.21, 9.81, 17.219], [9.394, 1.267, 19.095], [1.883, 7.755, 18.108], [0.444, 1.238, 16.948], [3.068, 6.508, 20.665], [4.394, 5.691, 13.992], [5.594, 6.508, 20.867], [4.476, 1.256, 21.154], [0.668, 4.759, 22.679], [9.322, 8.259, 19.03], [8.317, 10.007, 20.67], [7.064, 10.006, 22.253], [9.727, 4.757, 21.154], [8.359, 8.256, 22.627], [3.587, 4.729, 15.641], [0.668, 8.254, 22.68], [3.303, 6.507, 18.512], [7.671, 2.772, 15.529], [2.175, 4.787, 17.43], [6.623, 10.055, 17.865], [2.96, 3.298, 14.306], [4.187, 4.727, 19.094], [8.316, 6.506, 20.671], [0.344, 6.506, 20.86], [5.917, 4.756, 22.678], [1.952, 0.874, 15.628], [9.412, 4.748, 19.033], [4.48, 4.756, 21.149], [5.915, 1.256, 22.68], [3.062, 3.002, 20.666], [3.108, 1.258, 22.629], [6.738, 2.608, 17.625], [8.313, 3.01, 20.669], [0.671, 2.976, 15.831], [5.595, 10.008, 20.861], [8.292, 6.999, 14.93], [8.769, 4.094, 16.68], [9.773, 6.603, 11.244], [6.968, 6.664, 18.016], [6.441, 4.537, 12.907], [2.348, 3.143, 12.578], [2.937, 9.951, 15.108], [0.245, 8.144, 17.713], [8.603, 6.426, 18.684], [1.556, 6.824, 12.258], [4.405, 6.382, 16.72], [8.294, 6.001, 11.336], [9.884, 6.618, 17.179], [1.919, 8.511, 14.908], [5.29, 4.375, 11.506], [9.712, 0.414, 13.899], [1.787, 2.311, 14.878], [7.385, 8.24, 15.872], [9.751, 5.838, 14.709]]}, "run_times": ["melt and quench of 2 cells with the learned potential PET-MAD, 64 runs (163 atoms): 2,956 to 6,486 s each on 4 vCPUs (AMD EPYC).", "r²SCAN relaxation, 128 runs (163 atoms): 114 to 1,093 s each on 16 vCPUs (AMD EPYC, Intel Xeon).", "HSE06 single point, 4 runs (163 atoms): 380 to 1,127 s each on 16 vCPUs (AMD EPYC, Intel Xeon)."]}